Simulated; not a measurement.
{"formula": "K3NaIn2Br6", "space_group": "C2/m", "property": "refractive index and optical absorption", "method": {"name": "r²SCAN+rVV10 by independent particles, moved to HSE06's gap, without excitons, local fields, phonons or spin–orbit coupling", "program": "dft", "known_error": "In our tests on 54 crystals with direct gaps over 1.2 eV, it missed the refractive index measured below the gap by 3% on average, while Abbe numbers were about a quarter too high, and absorption near the edge was often only half the measured."}, "notes": ["The onsets share the error of HSE06's gap. In our tests on 31 oxides and halides of Zn, Cd, Ga, In, Ge, Sn or Sb, HSE06's gap was nearly always narrower than the measured one, by 0.55 eV on average.", "Coordinates of k are in the reciprocal axes of the conventional cell.", "The remaining notes are on the crystal's structure and ground state.", "The gap of a halide in r²SCAN+rVV10 is typically 25 to 35% too narrow, by our tests."], "values": {"refractive_index_at_long_wavelengths": 1.87, "electronic_permittivity": 3.49, "refractive_index_at_589_nm": 1.94, "refractive_index_at_589_nm_by_polarisation": {"nearly perpendicular to the ab plane": 1.93, "along b": 1.94, "at 6° from a": 1.94}, "birefringence_at_long_wavelengths": 0.014, "birefringence_at_589_nm": 0.011, "abbe_number": 17, "onset_of_direct_absorption_at_1_per_μm_eV": 3.74, "onset_above_band_gap_eV": 0.17, "onset_of_direct_absorption_at_10_per_μm_eV": 4.15, "direct_absorption_at_589_nm_per_μm": 0, "efficiency_of_an_ideal_solar_cell_0.5_μm_thick_by_direct_absorption_percent": 0.4}, "structure": {"cell": {"a": 7.979, "b": 13.795, "c": 7.819, "beta": 109.95}, "sites": [["K", "2a", 0, 0, 0], ["K", "4g", 0, 0.3266, 0], ["Na", "2d", 0, 0.5, 0.5], ["In", "4h", 0, 0.1641, 0.5], ["Br", "4i", 0.2691, 0, 0.7452], ["Br", "8j", 0.2373, 0.3431, 0.7422]], "relaxed_in": "r²SCAN+rVV10", "starting_structure": "a calculated one from the Alexandria database"}, "ground_state": {"method": "r²SCAN+rVV10", "program": "dft", "energy_above_hull_meV_per_atom": 42, "magnetic_order": "none"}, "notes_on_the_results": {"notes": ["Every transition is moved up by 0.51 eV, which makes the least direct gap 3.57 eV, as in HSE06. That is also its band gap.", "The transition across r²SCAN+rVV10's least direct gap, at the zone-boundary point k = (0, 0, 0.5), is forbidden or nearly so: its Kane energy 2|p|²/m is under 0.01 eV. The first transition at that point whose mean Kane energy is 1 eV or more lies 0.12 eV higher.", "Some polarisation reaches 1 per μm at 3.70 eV, and at 4.10 eV all of them do, a spread of 0.41 eV. The first polarisation lies perpendicular to the ab plane and the last along a, 89° apart.", "Up to 11 eV, the mean ε₂, smoothed by 0.1 eV, has 5 peaks, of which the lowest in energy and the most prominent are 3.1 at 4.5 eV, 3.8 at 5.3 eV, 4.9 at 6.2 eV and 3.6 at 8.4 eV."]}, "run_times": {"this_property": ["HSE06 single point with band energies (12 atoms, 18 k-points, bands at 6 k-points): 21 s on 16 vCPUs (Intel Xeon).", "r²SCAN+rVV10 single point with independent-particle optics (12 atoms, 36 k-points, 122 bands, k·p interpolation between the k-points): 92 s on 4 vCPUs (Intel Xeon).", "r²SCAN+rVV10 single point with independent-particle optics (12 atoms, 36 k-points, 1 k-point for the optics, 29 empty bands): 45 s on 4 vCPUs (Intel Xeon).", "Together these used 15 vCPU-minutes."]}}